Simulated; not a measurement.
{"formula": "Nb2Cr4Ge3C3", "space_group": "C2/c", "property": "electric field gradients and quadrupole couplings", "method": {"name": "r²SCAN", "program": "dft", "known_error": "In our tests on 74 crystals, none a known magnet or with a U, 83 quadrupole couplings lay typically 10% from the measured ones, but small ones can be far off, and in four salts with nearly degenerate d orbitals Fe's Mössbauer splittings were mostly 1.6 to 3 times too large."}, "notes": ["The gradients are for atoms at rest. Vzz is the tensor's principal value of largest size. A coupling is the size of eQVzz/h, for the isotope's tabulated quadrupole moment Q (Stone, IAEA, INDC(NDS)-0833, 2021). A site's number counts its element's sites in the structure's order.", "The remaining notes are on the crystal's structure and ground state.", "r²SCAN puts the magnetic metals Cr, Fe and Co too low in energy beside many of their compounds, so one that has been made can seem unstable, most of all where that element is among its competing phases.", "r²SCAN can give a metal moments that are too large, or that the real one lacks, and can choose the wrong order."], "caution": "Some of these results are doubtful; see the notes after them.", "values": {"sites": {"Nb": {"Vzz_1e21_V_per_m2": -2.78, "asymmetry": 0.07, "isotope": "93Nb", "quadrupole_coupling_size_MHz": 21.5, "highest_NQR_line_MHz": 3.58}, "Cr1": {"Vzz_1e21_V_per_m2": -0.95, "asymmetry": 0.19, "isotope": "53Cr", "quadrupole_coupling_size_MHz": 3.45, "highest_NQR_line_MHz": 1.73}, "Cr2": {"Vzz_1e21_V_per_m2": -0.86, "asymmetry": 0.09, "isotope": "53Cr", "quadrupole_coupling_size_MHz": 3.13, "highest_NQR_line_MHz": 1.57}, "Ge1": {"Vzz_1e21_V_per_m2": -15.0, "asymmetry": 0.21, "isotope": "73Ge", "quadrupole_coupling_size_MHz": 71.0, "highest_NQR_line_MHz": 11.8}, "Ge2": {"Vzz_1e21_V_per_m2": -15.1, "asymmetry": 0.19, "isotope": "73Ge", "quadrupole_coupling_size_MHz": 71.8, "highest_NQR_line_MHz": 11.9}, "C1": {"Vzz_1e21_V_per_m2": -0.43, "asymmetry": 0.8}, "C2": {"Vzz_1e21_V_per_m2": 0.31, "asymmetry": 0.14}}}, "structure": {"cell": {"a": 9.228, "b": 5.326, "c": 12.498, "beta": 104.25}, "sites": [["Nb", "8f", 0.0498, 0.0834, 0.8988], ["Cr", "8f", 0.1115, 0.416, 0.0852], ["Cr", "8f", 0.2219, 0.4167, 0.4149], ["Ge", "4e", 0, 0.5404, 0.25], ["Ge", "8f", 0.1882, 0.105, 0.25], ["C", "4c", 0.25, 0.25, 0], ["C", "8f", 0.0849, 0.2544, 0.5001]], "relaxed_in": "r²SCAN", "starting_structure": "a calculated one from the Open Quantum Materials Database"}, "ground_state": {"method": "r²SCAN", "program": "dft", "energy_above_hull_meV_per_atom": 26, "magnetic_order": "antiferromagnetic"}, "notes_on_the_results": {"notes": ["Among the atoms of Nb, Vzz lies along 4 different directions.", "By Löwdin's projections, Nb's d orbitals hold 4.17 electrons, and dxy + dx²−y² − (dxz + dyz)/2 − dz² is −0.11, with z along the axis of Vzz. These counts move charge from anions to cations, so they compare only between sites with like neighbours, and to about 0.03 electron. A positive imbalance makes Vzz more positive, but uneven p orbitals, which aren't counted, often outweigh it.", "At Cr1, Cr2, Ge1, Ge2, C1 and C2, a coarser mesh of k-points may change the gradient by up to a quarter, or by 0.04 × 10²¹ V/m² where it is small.", "The gradients are those of the magnetic state, whose order, uneven filling of the orbitals or slight distortion can give a site a gradient or an asymmetry that the structure's symmetry forbids. Where it makes a site's atoms differ, the largest is given. Vzz runs from −2.78 to −2.50 at Nb, from −0.95 to −0.75 at Cr1 and from −0.86 to −0.82 at Cr2. An NQR line leaves out the hyperfine field of that order, which would split it.", "Where the asymmetry is near 1, Vzz's sign and axis say little.", "The remaining notes are on the crystal's structure and ground state.", "In its magnetic order, a distortion shifts atoms by up to 0.02 Å, which is averaged out in the structure that is given."]}, "run_times": {"this_property": ["r²SCAN single point with electric field gradients, 2 runs (24 atoms, spin-polarised): 4.3 min (320 k-points) and 14 min (672 k-points) on 16 vCPUs (AMD EPYC).", "r²SCAN single point (24 atoms, 320 k-points, spin-polarised): 5.6 min on 16 vCPUs (AMD EPYC).", "Together these used 6.4 vCPU-hours."]}}